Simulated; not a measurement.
{"formula": "Zn2Si2SbAs3", "space_group": "C2", "property": "Seebeck coefficient against doping and temperature", "of": {"carriers": "electrons"}, "method": {"name": "Boltzmann equation at a constant relaxation time, on HSE06's bands with spin–orbit coupling, as our own script fitted them to its levels and r²SCAN's", "program": "The DFT code and BoltzTraP2 26.3.1", "known_error": "In our tests on 16 doped crystals with gaps under 1 eV in r²SCAN, it missed 66 measured coefficients by 20 μV/K in the median, and nine in ten by under 70."}, "notes": ["BoltzTraP2 interpolated the bands from 493 k-points that symmetry leaves distinct, and misses further points near the edges by about 2 meV.", "Each mass is that of one parabolic band with as many electrons and the same conductivity or Seebeck coefficient.", "The values without an axis are for grains of all orientations side by side. In so low a symmetry the axes are the conductivity's principal ones, which are found anew at each doping and temperature.", "While one sign of carrier conducts, the coefficient depends on how the relaxation time changes with energy, and not on its length. The second set of values has scattering in proportion to the density of states, which in doped crystals missed measurements by more, nearly always falling short, and sometimes had the wrong sign.", "Doping only moves the Fermi level in the static crystal's bands, which is crude at 10²¹ per cm³. Phonon drag and polarons are left out, and whether the crystal can be so doped or so heated isn't calculated."], "caution": "The crystal's structure or ground state is in some doubt; see the notes after the results.", "values": {"net_doping_per_cm3": [1e+18, 1e+19, 1e+20, 1e+21], "seebeck_coefficient_microvolt_per_K": {"300 K": [-275, -123, -90, -42], "600 K": [-439, -267, -169, -82], "900 K": [-574, -385, -234, -115]}, "seebeck_coefficient_with_scattering_by_density_of_states_microvolt_per_K": {"300 K": [-207, -52, 1, -10], "600 K": [-308, -127, -21, -20], "900 K": [-395, -205, -62, -29]}, "seebeck_coefficient_by_axis_microvolt_per_K": {"best conducting": {"300 K": [-279, -127, -86, -43], "600 K": [-438, -264, -162, -82], "900 K": [-568, -379, -228, -117]}, "second": {"300 K": [-278, -126, -85, -43], "600 K": [-439, -265, -161, -83], "900 K": [-568, -379, -228, -115]}, "third": {"300 K": [-264, -114, -105, -41], "600 K": [-442, -276, -189, -79], "900 K": [-590, -402, -250, -112]}}, "conductivity_over_relaxation_time_1e18_per_ohm_m_s": {"300 K": [0.14, 1.2, 9.5, 72], "600 K": [0.11, 1.1, 9.0, 70], "900 K": [0.094, 0.92, 8.3, 67]}, "conductivity_over_relaxation_time_by_axis_1e18_per_ohm_m_s": {"best conducting": {"300 K": [0.16, 1.4, 11, 74], "600 K": [0.13, 1.2, 9.9, 73], "900 K": [0.1, 1.0, 9.0, 70]}, "second": {"300 K": [0.16, 1.4, 11, 73], "600 K": [0.13, 1.2, 9.9, 72], "900 K": [0.1, 1.0, 9.0, 70]}, "third": {"300 K": [0.11, 0.89, 6.9, 69], "600 K": [0.086, 0.79, 7.1, 66], "900 K": [0.074, 0.73, 6.9, 62]}}, "undoped_seebeck_coefficient_microvolt_per_K": {"900 K": -202}, "undoped_seebeck_coefficient_with_scattering_by_density_of_states_microvolt_per_K": {"900 K": -507}, "undoped_seebeck_coefficient_by_axis_microvolt_per_K": {"best conducting": {"900 K": -254}, "second": {"900 K": -260}, "third": {"900 K": -74}}, "undoped_conductivity_over_relaxation_time_1e18_per_ohm_m_s": {"900 K": 0.0014}, "undoped_conductivity_over_relaxation_time_by_axis_1e18_per_ohm_m_s": {"best conducting": {"900 K": 0.0015}, "second": {"900 K": 0.0015}, "third": {"900 K": 0.0013}}, "undoped_carriers_of_each_sign_per_cm3": {"900 K": 9300000000000000.0}, "fermi_level_above_the_conduction_band_bottom_eV": {"300 K": [-0.01, 0.08, 0.24, 0.47], "600 K": [-0.1, 0.03, 0.2, 0.46], "900 K": [-0.24, -0.06, 0.15, 0.43]}, "conductivity_mass_in_electron_masses": {"300 K": [0.2, 0.23, 0.3, 0.39], "600 K": [0.25, 0.26, 0.31, 0.4], "900 K": [0.3, 0.31, 0.34, 0.42]}, "seebeck_mass_in_electron_masses": {"300 K": [0.18, 0.22, 0.69, 1.4], "600 K": [0.33, 0.39, 0.78, 1.4], "900 K": [0.62, 0.67, 0.92, 1.4]}, "highest_power_factor_over_relaxation_time_1e10_W_per_m_K2_s": {"300 K": 13, "600 K": 47, "900 K": 89}, "doping_at_that_power_factor_per_cm3": {"300 K": 1e+21, "600 K": 1e+21, "900 K": 1e+21}, "seebeck_coefficient_at_that_power_factor_microvolt_per_K": {"300 K": -42, "600 K": -82, "900 K": -115}, "with_a_coefficient_of_at_least_100_microvolt_per_K": {"highest_power_factor_over_relaxation_time_1e10_W_per_m_K2_s": {"300 K": 2.9, "600 K": 44}, "doping_at_that_power_factor_per_cm3": {"300 K": 3e+19, "600 K": 6e+20}, "seebeck_coefficient_at_that_power_factor_microvolt_per_K": {"300 K": -100, "600 K": -100}}, "gap_of_these_bands_eV": 1.29}, "structure": {"cell": {"a": 12.498, "b": 5.71, "c": 5.738, "beta": 116.67}, "sites": [["Zn", "4c", 0.1306, 0, 0.8673], ["Si", "4c", 0.1291, 0.5255, 0.3906], ["Sb", "2a", 0, 0.2702, 0], ["As", "2b", 0, 0.755, 0.5], ["As", "4c", 0.2499, 0.2658, 0.7359]], "relaxed_in": "r²SCAN", "starting_structure": "a calculated one, made by putting other elements into a structure from the Materials Project or the Crystallography Open Database and relaxing it with the learned potential PET-OMat"}, "ground_state": {"method": "r²SCAN", "program": "dft", "energy_above_hull_meV_per_atom": 32, "magnetic_order": "none"}, "notes_on_the_results": {"notes": ["The bands are r²SCAN's, corrected by a fit to HSE06's own levels at 43 k-points. Near the edges the fit misses a point that is left out of it by about 3 meV, on average.", "The bands have a gap of 1.29 eV, against a gap of 0.94 eV in r²SCAN with spin–orbit coupling.", "Within 0.3 eV of their bottom, the conduction bands have minima at Γ (one valley), at the zone-boundary point k = (0.5, 0.5, −0.5) (2 valleys, 0.16 eV higher), at a point near k = (1, 0.14, 0) (2 valleys, 0.24 eV higher), at a point near k = (0.83, 0, 0.15) (2 valleys, in one spin–orbit branch, 0.25 eV higher) and further off at other points. Here k is in the reciprocal axes of the conventional cell. Valleys with a barrier of under 15 meV between them count as one. Where the coupling parts the spins, a valley that is named for a point may lie beside it.", "The undoped values hang on the gap, and the coefficient above all on the assumption that electrons and holes have the same relaxation time. At 900 K they hold only for a perfect crystal, since a real one's defects can outnumber so few carriers. At 300 and 600 K the gap is too wide for the sums to give them.", "The highest power factor is sought among the dopings of 10¹⁷ to 10²¹ per cm³ that give the coefficient the carriers' own sign, and leave the Fermi level within 0.5 eV of the gap. At 300, 600 and 900 K it is still rising at one of those limits. At 300 and 600 K its coefficient is under 100 μV/K in size, so the carriers' own conduction of heat would leave a poor thermoelectric.", "The remaining notes are on the crystal's structure and ground state.", "Without spin–orbit coupling, a narrow gap in r²SCAN of a compound of Sb, Te, Hg or Tl can be too wide as well as too narrow."]}, "run_times": {"this_property": ["r²SCAN+SOC single point with band energies, 9 runs (8 atoms, 48 k-points): from 7 s (bands at 8 k-points) to 47 s (bands at 118 k-points) on 16 vCPUs (AMD EPYC), summing to 3.6 min.", "r²SCAN+SOC single point with band energies (8 atoms, 48 k-points, bands at 4 k-points): 22 s on 4 vCPUs (AMD EPYC).", "Gaussian-process model of a hybrid's correction to the bands, 3 runs: 2 s each on 4 vCPUs (AMD EPYC), summing to 6 s.", "HSE06+SOC single point with band energies, 2 runs (8 atoms, 3×3×3 k-mesh, light settings): 1.9 min (bands at 15 k-points) and 3.3 min (bands at 18 k-points) on 16 vCPUs (AMD EPYC).", "BoltzTraP2, band interpolation and Boltzmann transport (8 atoms, 16 bands, 493 irreducible k-points): 25 s on 4 vCPUs (AMD EPYC).", "BoltzTraP2, band interpolation and search for valleys (8 atoms, 16 bands, 493 irreducible k-points): 18 s on 4 vCPUs (AMD EPYC).", "Together these used 2.4 vCPU-hours."]}}